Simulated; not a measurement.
{"formula": "Zr4CoCu3", "space_group": "Pmm2", "property": "altermagnetism and spin splitting", "method": {"name": "r²SCAN", "program": "dft", "known_error": "Its classing of a given order agreed with a second analysis for all 137 antiferromagnets in our tests, so it is as sure as the calculated order and structure."}, "notes": ["The remaining notes are on the crystal's structure and ground state.", "r²SCAN puts the magnetic metals Cr, Fe and Co too low in energy beside many of their compounds, so one that has been made can seem unstable, most of all where that element is among its competing phases.", "r²SCAN can give a metal moments that are too large, or that the real one lacks, and can choose the wrong order."], "structure": {"cell": {"a": 3.265, "b": 4.16, "c": 10.171}, "sites": [["Zr", "1a", 0, 0, 0], ["Zr", "1b", 0, 0.5, 0.2984], ["Zr", "1c", 0.5, 0, 0.5178], ["Zr", "1d", 0.5, 0.5, 0.7938], ["Co", "1a", 0, 0, 0.7344], ["Cu", "1b", 0, 0.5, 0.5759], ["Cu", "1c", 0.5, 0, 0.2265], ["Cu", "1d", 0.5, 0.5, 0.0775]], "relaxed_in": "r²SCAN", "starting_structure": "a calculated one from the Alexandria database"}, "values": {"is_altermagnet": false, "largest_spin_moment_within_a_sphere_μB": 1.06}, "ground_state": {"method": "r²SCAN", "program": "dft", "energy_above_hull_meV_per_atom": 35, "magnetic_order": "antiferromagnetic"}, "notes_on_the_results": {"notes": ["In the calculated order, spins are parallel out to 9.80 Å, and opposed in all of the Co–Co pairs at 10.17 Å and in none at 10.58 Å. The real crystal's pattern can be another.", "It isn't an altermagnet, since a translation takes one spin's atoms to the other's, which makes the two spins' bands the same at every k-point. None of the orders that were searched is one."]}}